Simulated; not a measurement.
{"formula": "Ba2FeV2O9", "space_group": "P2_1/m", "property": "magnetic ground state among collinear orders", "method": {"name": "r²SCAN+U (U = 2.5 eV on Fe and 1 eV on V)", "program": "dft", "known_error": "On oxides and halides with a U in our tests, it told rightly whether a magnet has a net moment or is an antiferromagnet in 158 of 184, missed measured ordered moments by 0.3 μB on average, and gave an order to 10 of 11 that really have none. Its competing phases and elements may have used one too. Put on one zero, their energies agreed within 0.13 meV per atom in nine of ten, but about one magnetic run in fifty ended in another state."}, "notes": ["The moments are spins alone, and a site's is that within a sphere whose radius is about 0.4 of its atom's shortest bond.", "A label such as O5 counts that element's sites, in the structure's order.", "In our tests on oxides, the gap in r²SCAN with a U missed measured ones by 0.5 eV on average, and was about as often too wide as too narrow."], "caution": "Some of these results are doubtful; see the notes after them.", "structure": {"cell": {"a": 8.451, "b": 5.824, "c": 9.323, "beta": 114.34}, "sites": [["Ba", "2e", 0.293, 0.25, 0.4064], ["Ba", "2e", 0.7005, 0.25, 0.2299], ["Fe", "2a", 0, 0, 0], ["V", "2e", 0.5795, 0.25, 0.8054], ["V", "2e", 0.99, 0.25, 0.6851], ["O", "2e", 0.1241, 0.25, 0.5953], ["O", "2e", 0.1433, 0.25, 0.0676], ["O", "2e", 0.4793, 0.25, 0.9261], ["O", "2e", 0.7843, 0.25, 0.5511], ["O", "2e", 0.8125, 0.25, 0.918], ["O", "4f", 0.0252, 0.4995, 0.8008], ["O", "4f", 0.4889, 0.5177, 0.3134]], "relaxed_in": "r²SCAN+U (U = 2.5 eV on Fe and 1 eV on V)", "starting_structure": "a calculated one from the Alexandria database"}, "values": {"magnetic_order": "ferromagnetic", "kind_of_order_is_decided_in_this_method": false, "net_moment_μB_per_formula_unit": 4.0, "magnetisation_T": 0.22, "site_moments_μB": {"Fe": 3.35, "O5": 0.15}, "list_of_orders": [{"order": "spins opposed in none of the Fe–Fe pairs at 2.91 Å, all at 8.45 Å and none at 9.32 Å", "energy_meV_per_magnetic_atom": 0.0}, {"order": "parallel spins", "energy_meV_per_magnetic_atom": 0}, {"order": "spins opposed in none of the Fe–Fe pairs at 2.91 Å, all at 8.45 Å and all at 9.32 Å", "energy_meV_per_magnetic_atom": 0.0}, {"order": "spins opposed in none of the Fe–Fe pairs at 2.91 Å, none at 8.45 Å and all at 9.32 Å", "energy_meV_per_magnetic_atom": 0.0}, {"order": "spins opposed in all of the Fe–Fe pairs at 2.91 Å, none at 8.45 Å and all at 9.32 Å", "energy_meV_per_magnetic_atom": 22}]}, "ground_state": {"method": "r²SCAN+U", "program": "dft", "energy_above_hull_meV_per_atom": 43}, "notes_on_the_results": {"notes": ["By their coarse meshes of k-points, the list's energies can be several meV off.", "The magnetic order is undecided, since the lowest states are too close to rank with confidence. One of them has opposed spins and no net moment, and the values are for another.", "This is the lowest state found from 13 collinear starts. The list's distances and energies, per Fe, are from rougher runs with fewer k-points, on the structure relaxed from parallel spins. With the full k-points, and relaxed only where that promised a gain, the best other state lies within 0.1 meV per Fe of it. In the rougher runs, an opposed order at 0.0 meV per Fe has a gap in r²SCAN+U that is 0.05 eV wider than parallel spins'. The list leaves out further states, from +12.1 up.", "The electrons with a U may settle in several states, and this is the lowest that a search found in this cell."]}}